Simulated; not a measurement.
{"title": "The residual resistivity of RuSi (CsCl type) with Si on sites of Ru, 6.1 for each 100 of all its sites, which is 12% of its Ru sites", "composition, at.%": {"Si": 56.1, "Ru": 43.9}, "the perfect crystal": "RuSi (CsCl type), Pm-3m (221)", "series": ["The residual resistivity of RuSi (CsCl type) with Si on sites of Ru", "The residual resistivity of RuSi (CsCl type) with defects, about 6 for each 100 of all the crystal's sites", "The residual resistivity of silicides with Si on sites of the other element, about 6 for each 100 of all the crystal's sites"], "method": "The Kubo–Greenwood formula, summed by our own script on the levels and velocities of plane-wave PAW DFT in VASP 6.6.1, in r²SCAN, PBEsol and LDA, all on structures that PBEsol relaxed at 400 eV on 2×2×2 k-points. Each method has one self-consistent run on each cell, on 8 other inequivalent k-points, at 400 eV, with a Gaussian smearing of 0.1 eV and the PBE PAW datasets Si and Ru. The runs have no spin, and no moments were tried. A periodic cell conducts perfectly by itself, so each one's conductivity, as a mean over directions, was summed with an added scattering rate η of 0.1 to 0.5 eV (a Lorentzian's half width), and fitted to 1/(ρ + aη) + cη. The result is the cells' mean ρ, and the extrapolation is our own. The atoms are at rest, so it leaves out phonons, as well as grain boundaries, surfaces, spin–orbit coupling and localisation beyond the cell.", "structures found by": "Three supercells of different shapes each had 106 Si and 106 Ru sites. In each, 13 random Ru atoms were replaced by Si. Each cell was shaken and relaxed on the learned potential PET-MAD, and PBEsol then relaxed its atoms and its cell. The disorder is frozen in, and wasn't annealed. We didn't calculate whether the crystal would hold so much, or would hold it in this form, so a real film may instead have other defects, clusters or a second phase.", "our tests": "We compared about 680 of our results with about 3 defects for each 100 sites, in PBEsol, with the dilute limit by another method and program, which they needn't match exactly. In hosts with ample carriers, about 530 defects with no spin gave a median of 0.99 times that limit, with four fifths between 0.78 and 1.22 times, and all between 0.3 and 2.5. Another 70 weak scatterers, whose limit is under 5 µΩ·cm, gave 0.8 to 2.3 times, and 34 that were run with spin 0.2 to 1.9. In semimetals and other hosts with few carriers, 46 gave 0.1 to 3.3 times. That leaves out the cases that we call unresolved and ten whose guests lay in another place, and no larger amount was compared. The functionals share these errors, so their spread is no bound on them.", "lab check": "This method narrowly passed its lab check on crystals. r²SCAN (or PBEsol, for three with moments) was off by a factor of 1.32 on average, where our limit for passing is 1.35, against the measured residual resistivities of 21 crystals with 2 to 26% of vacancies or solutes. It gave 0.6 to 1.3 times the measured value, but 3.5 times for one nitride whose perfect crystal is unstable. It put in the right order all ten pairs that differ only in amount, and whose measured values differ by over 20%. None had interstitials or exchanged atoms, and none was of NiAl, TiN, Ru, Mo, Rh or Ir.", "doubts": ["Some of these results are doubtful; see the notes after them."], "results": {"r²SCAN": {"the residual resistivity, in µΩ·cm": 99.3, "the same from each cell alone, µΩ·cm": [93.2, 79.7, 125], "the same from η of 0.2 to 0.6 eV, µΩ·cm": 103, "the same for the perfect crystal, which should give zero, µΩ·cm": 2.0, "states at the Fermi level, per eV and atom": 0.21, "the perfect crystal's states there": 0.12}, "PBEsol": {"the residual resistivity, in µΩ·cm": 89.6, "the same from each cell alone, µΩ·cm": [82.7, 74.9, 111], "the same from η of 0.2 to 0.6 eV, µΩ·cm": 92.9, "the same for the perfect crystal, which should give zero, µΩ·cm": 1.7, "states at the Fermi level, per eV and atom": 0.23, "the perfect crystal's states there": 0.14}, "LDA": {"the residual resistivity, in µΩ·cm": 85.8, "the same from each cell alone, µΩ·cm": [80.2, 73.5, 104], "the same from η of 0.2 to 0.6 eV, µΩ·cm": 89.2, "the same for the perfect crystal, which should give zero, µΩ·cm": 1.7, "states at the Fermi level, per eV and atom": 0.24, "the perfect crystal's states there": 0.14}}, "the methods' range, as % of their mean": 15, "the resistivity over the number of defects for each 100 of all the sites, µΩ·cm": {"r²SCAN": 16, "PBEsol": 15, "LDA": 14}, "each element's rough share of the states at the Fermi level within the atoms' spheres, in r²SCAN, %": {"Si": 26, "Ru": 74}, "the relaxed cells, in PBEsol": {"density, g/cm³": 7.86, "the perfect crystal's density, g/cm³": 8.67, "swelling over the perfect crystal with as many sites, % by volume (unsure by 0.5 points or more)": 2.6, "the largest principal strain of any cell against the perfect crystal, at equal volumes, % (unsure by up to 2 points)": 0.8, "rms move of the atoms from their sites, Å": 0.27, "shortest and typical distance from an atom of the first element to the nearest of the second, Å": {"Ru–Ru": [2.82, 2.9], "Ru–Si": [2.31, 2.46], "Si–Si": [2.25, 2.59]}}, "the first cell": {"vectors, Å": [[-0.044, -11.734, 5.894], [2.906, -5.833, -11.74], [14.771, 2.993, 2.957]], "atoms, Å": [["Si", 4.41, -10.2, -7.26], ["Si", 4.33, -16.29, -4.04], ["Si", 4.33, -13.06, -4.35], ["Si", 4.37, -13.14, -1.45], ["Si", 4.36, -10.2, -4.36], ["Si", 4.4, -10.18, -1.4], ["Si", 4.46, -10.31, 1.47], ["Si", 4.36, -10.21, 4.36], ["Si", 4.26, -7.28, -7.22], ["Si", 4.3, -7.29, -4.37], ["Si", 4.41, -7.39, -1.46], ["Si", 3.78, -6.88, 1.09], ["Si", 2.43, -8.92, 0.4], ["Si", 4.04, -7.66, 4.83], ["Si", 4.97, -3.87, -6.8], ["Si", 4.31, -4.43, -4.35], ["Si", 4.42, -4.38, -1.45], ["Si", 4.44, -4.36, 1.58], ["Si", 2.43, -5.61, -0.3], ["Si", 7.43, -10.23, -7.27], ["Si", 4.33, -13.16, 1.51], ["Si", 4.38, -1.46, -1.47], ["Si", 4.43, -1.41, 1.46], ["Si", 7.38, -16.14, -4.33], ["Si", 7.33, -13.14, -4.38], ["Si", 5.55, -14.92, -5.59], ["Si", 7.41, -13.09, -1.62], ["Si", 7.28, -10.18, -4.39], ["Si", 7.29, -10.24, -1.46], ["Si", 7.42, -10.18, 1.33], ["Si", 6.68, -9.53, 3.81], ["Si", 7.45, -7.35, -7.33], ["Si", 7.42, -7.4, -4.28], ["Si", 7.35, -7.32, -1.44], ["Si", 7.48, -7.27, 1.44], ["Si", 7.35, -7.22, 4.45], ["Si", 5.4, -8.17, 2.4], ["Si", 10.38, -13.2, -4.44], ["Si", 7.53, -4.24, -7.38], ["Si", 7.79, -4.11, -3.97], ["Si", 6.12, -5.86, -5.67], ["Si", 7.29, -4.45, -1.42], ["Si", 7.38, -4.4, 1.46], ["Si", 7.4, -4.39, 4.38], ["Si", 7.89, -12.64, 1.8], ["Si", 6.46, -2.57, -5.34], ["Si", 7.17, -1.52, -1.36], ["Si", 7.36, -1.46, 1.45], ["Si", 10.28, -7.27, -7.32], ["Si", 7.38, -10.26, 7.25], ["Si", 10.35, -13.24, -1.54], ["Si", 10.4, -10.16, -4.5], ["Si", 10.43, -10.15, -1.46], ["Si", 8.98, -11.56, -3.0], ["Si", 10.29, -10.27, 1.47], ["Si", 10.41, -10.16, 4.39], ["Si", 8.31, -11.15, 3.57], ["Si", 10.28, -7.31, -4.37], ["Si", 10.34, -7.31, -1.48], ["Si", 10.35, -7.3, 1.45], ["Si", 10.33, -7.26, 4.36], ["Si", 13.23, -13.13, -4.48], ["Si", 10.29, -4.36, -7.34], ["Si", 10.31, -4.35, -4.43], ["Si", 10.33, -4.43, -1.46], ["Si", 10.29, -4.35, 1.45], ["Si", 10.34, -4.35, 4.38], ["Si", 10.36, -13.05, 1.39], ["Si", 10.47, -1.26, -1.4], ["Si", 9.07, -2.63, -2.7], ["Si", 10.29, -1.42, 1.45], ["Si", 13.24, -7.27, -7.37], ["Si", 10.3, 1.47, 1.31], ["Si", 13.27, -13.09, -1.51], ["Si", 13.29, -10.21, -4.43], ["Si", 13.31, -10.21, -1.54], ["Si", 13.12, -10.37, 1.25], ["Si", 13.17, -10.17, 4.52], ["Si", 13.26, -7.27, -4.41], ["Si", 13.25, -7.27, -1.49], ["Si", 13.23, -7.18, 1.41], ["Si", 13.19, -7.28, 4.34], ["Si", 12.84, -7.94, 7.81], ["Si", 13.07, -4.54, -7.18], ["Si", 13.24, -4.33, -4.39], ["Si", 13.22, -4.34, -1.51], ["Si", 13.25, -4.29, 1.47], ["Si", 13.24, -4.27, 4.36], ["Si", 16.19, -10.07, -4.34], ["Si", 13.3, -1.43, -4.46], ["Si", 13.25, -1.4, -1.53], ["Si", 13.21, -1.41, 1.46], ["Si", 13.23, -1.44, 4.42], ["Si", 13.82, 1.12, 1.94], ["Si", 16.36, -4.3, -7.23], ["Si", 16.26, -13.1, -1.45], ["Si", 14.44, -3.29, -8.52], ["Si", 16.24, -10.21, -1.46], ["Si", 16.3, -10.25, 1.42], ["Si", 1.42, -13.28, 1.49], ["Si", 16.22, -7.23, -4.4], ["Si", 16.19, -7.26, -1.45], ["Si", 1.43, -10.25, -1.53], ["Si", 0.92, -10.81, 1.19], ["Si", 14.46, -9.05, 2.62], ["Si", 1.48, -10.26, 4.3], ["Si", 16.16, -4.34, -4.37], ["Si", 16.16, -4.33, -1.46], ["Si", 1.32, -7.41, -1.57], ["Si", 0.78, -8.05, 2.14], ["Si", 4.42, -13.09, -7.3], ["Si", 14.15, -6.32, 6.46], ["Si", 16.24, -1.38, -4.4], ["Si", 1.39, -4.36, -4.45], ["Si", 1.21, -4.22, -1.7], ["Si", 1.68, -4.61, 1.78], ["Si", 1.55, -1.33, -1.48], ["Si", 4.65, -7.08, -10.09], ["Si", 0.44, -3.15, 0.42], ["Ru", 2.9, -11.68, -8.77], ["Ru", 3.09, -5.78, -11.57], ["Ru", 3.04, -14.58, -5.87], ["Ru", 2.89, -14.62, -2.96], ["Ru", 2.89, -11.66, -5.84], ["Ru", 2.88, -11.68, -2.92], ["Ru", 3.03, -11.62, -0.03], ["Ru", 2.84, -11.69, 2.85], ["Ru", 2.93, -8.78, -8.81], ["Ru", 2.88, -8.77, -5.88], ["Ru", 2.9, -8.77, -2.97], ["Ru", 3.05, -8.68, 2.8], ["Ru", 2.87, -5.87, -8.66], ["Ru", 2.75, -5.89, -5.75], ["Ru", 2.89, -5.85, -2.8], ["Ru", 3.11, -5.77, 3.19], ["Ru", 2.91, -2.93, -5.9], ["Ru", 2.85, -2.91, -2.92], ["Ru", 2.95, -2.92, 0.05], ["Ru", 3.03, 0.09, -0.11], ["Ru", 5.83, -14.64, -3.07], ["Ru", 5.86, -11.55, -5.73], ["Ru", 5.8, -11.7, -2.87], ["Ru", 5.97, -11.84, 0.04], ["Ru", 5.78, -11.78, 3.02], ["Ru", 5.89, -8.66, -8.69], ["Ru", 5.85, -8.62, -5.81], ["Ru", 5.86, -8.78, -2.92], ["Ru", 5.98, -8.8, -0.02], ["Ru", 5.95, -8.74, 5.95], ["Ru", 5.81, -5.71, -8.22], ["Ru", 5.84, -5.9, -2.97], ["Ru", 5.88, -5.88, 0.03], ["Ru", 6.0, -5.82, 2.95], ["Ru", 5.74, -2.98, -2.92], ["Ru", 5.86, -2.97, 0.05], ["Ru", 5.92, -2.9, 2.96], ["Ru", 5.89, -0.02, 0.06], ["Ru", 8.88, -14.66, -2.96], ["Ru", 8.84, -11.63, -5.75], ["Ru", 8.91, -11.67, -0.22], ["Ru", 8.82, -8.74, -5.84], ["Ru", 8.85, -8.93, -2.94], ["Ru", 8.92, -8.77, -0.04], ["Ru", 8.95, -8.77, 2.9], ["Ru", 8.87, -8.75, 5.85], ["Ru", 8.79, -5.84, -8.75], ["Ru", 8.75, -5.82, -5.8], ["Ru", 8.81, -6.02, -2.89], ["Ru", 8.86, -5.85, 0.0], ["Ru", 8.9, -5.83, 2.92], ["Ru", 8.87, -2.83, -6.01], ["Ru", 8.82, -2.94, -0.1], ["Ru", 8.84, -2.9, 2.89], ["Ru", 8.84, -0.01, -0.01], ["Ru", 11.86, -14.63, -2.95], ["Ru", 11.78, -11.64, -5.9], ["Ru", 11.79, -11.68, -2.99], ["Ru", 11.78, -11.72, -0.11], ["Ru", 11.8, -11.68, 2.87], ["Ru", 11.77, -8.72, -5.9], ["Ru", 11.8, -8.75, -2.97], ["Ru", 11.82, -8.74, -0.06], ["Ru", 11.91, -8.76, 2.82], ["Ru", 11.69, -8.66, 5.73], ["Ru", 11.72, -5.82, -8.81], ["Ru", 11.71, -5.85, -5.83], ["Ru", 11.77, -5.83, -2.95], ["Ru", 11.79, -5.81, -0.03], ["Ru", 11.78, -5.8, 2.89], ["Ru", 11.81, -5.75, 5.81], ["Ru", 11.8, -2.89, -5.88], ["Ru", 11.68, -2.88, -2.96], ["Ru", 11.77, -2.88, -0.02], ["Ru", 11.75, -2.87, 2.92], ["Ru", 11.79, 0.07, -0.03], ["Ru", 11.74, 0.09, 2.91], ["Ru", 14.77, -11.62, -2.98], ["Ru", 14.74, -11.68, -0.05], ["Ru", 14.69, -11.59, 2.84], ["Ru", 14.7, -8.69, -5.87], ["Ru", 14.73, -8.69, -2.91], ["Ru", 14.73, -8.75, 0.06], ["Ru", 14.56, -8.72, 6.13], ["Ru", 14.71, -5.8, -5.86], ["Ru", 14.7, -5.79, -2.95], ["Ru", 14.71, -5.81, -0.05], ["Ru", 14.69, -5.73, 2.88], ["Ru", 14.73, -2.88, -5.95], ["Ru", 14.64, -2.85, -2.98], ["Ru", 14.69, -2.88, -0.06], ["Ru", 14.68, -2.77, 2.88], ["Ru", 14.65, 0.05, -0.15]]}, "notes_on_the_results": {"doubts": ["In the relaxation up to 19 of a cell's atoms on sites moved by over 0.6 Å, so many of its defects may have changed their form, and the name says only how they began.", "A relaxation stopped early, with forces of up to 0.10 eV/Å and pressures of up to 0.2 GPa."]}, "run_times": ["relaxations with the learned potential PET-MAD, and not DFT, 4 runs (212 atoms): 35 to 100 s each on 4 vCPUs (AMD EPYC, Intel Xeon).", "PBEsol relaxation, in VASP, 10 runs (212 atoms): 320 to 5,287 s each on 32 vCPUs (AMD EPYC, Intel Xeon).", "r²SCAN single point with optical matrix elements, in VASP, 6 runs (212 atoms): 1,211 to 2,199 s each on 32 vCPUs (AMD EPYC, Intel Xeon).", "PBEsol single point with optical matrix elements, in VASP, 6 runs (212 atoms): 935 to 1,630 s each on 32 vCPUs (AMD EPYC, Intel Xeon).", "LDA single point with optical matrix elements, in VASP, 6 runs (212 atoms): 882 to 1,498 s each on 32 vCPUs (AMD EPYC, Intel Xeon)."]}